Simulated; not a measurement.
{"formula": "WSeS", "space_group": "P-6m2", "property": "point defect", "of": {"defect": "interstitial H"}, "method": {"name": "r²SCAN+rVV10 supercell at one k-point, searched from several starting structures in PBEsol, corrected for its size, and set against HSE06's band edges", "program": "VASP 6.6.1, with our DFT code for the band edges and the permittivity, and pydefect 0.10.1 for the correction", "known_error": "Hydrogen's levels were 0.07 eV from measured ones on average in eight semiconductors; formation energies were 0.5 eV off for Schottky and Frenkel pairs, nearly all in halides, and a like calculation of neutral oxygen vacancies was 0.8 eV off."}, "notes": ["Charges from +1 to −1 were calculated, in a supercell of 54 atoms whose images lie 9.7 Å apart. There, at one mean-value k-point, away from Γ, VASP relaxed 13 defect structures with PBEsol, and then, with r²SCAN+rVV10, the best at each charge that the defect held. A relaxation stops, often at its first step in the second functional, once it is predicted to gain under 4 meV more in the first or 8 meV in the second, and that gain is counted. One that runs out of steps may have up to 50 meV left. The size correction (after Kumagai and Oba) uses a static permittivity of 6.0 to 14.1 by axis.", "H₂ is taken as no richer than at 1000 K and 1 bar, and all else is at 0 K. Steam and hydrogen's other gaseous compounds are counted only as solids at 0 K, so in a crystal that hydrogen reduces easily the true formation energy is higher.", "Only its likeliest places were calculated, so a lower one may have been missed. Only the nearest neighbours are listed, so longer bonds may be left out.", "The remaining notes are on the crystal's structure and ground state.", "With spin–orbit coupling a gap in r²SCAN+rVV10 is usually too narrow, so it needn't be nearer the real one than the gap without."], "caution": "The crystal's structure or ground state is in some doubt; see the notes after the results.", "values": {"host_band_gap_eV": 1.18, "stable_charges": [1, 0], "transition_levels": [{"charges": "+1/0", "above_valence_band_eV": 1.12, "below_conduction_band_eV": 0.05, "kind": "shallow donor"}], "formation_energy_with_fermi_level_at_valence_band_top_eV": {"+1": 0.79, "0": 1.91, "-1": 3.83}, "formation_energy_with_fermi_level_in_mid_gap_eV": 1.38, "growth_for_these_energies": {"favours_the_defect": "most", "chemical_potentials_from_elements_at_0_K_eV": {"H": -0.71}, "in_equilibrium_with": ["H₂ gas at 1000 K and 1 bar"]}}, "structure": {"cell": {"a": 3.232, "c": 12.826}, "sites": [["W", "1a", 0, 0, 0], ["W", "1d", "1/3", "2/3", 0.5], ["Se", "2g", 0, 0, 0.3682], ["S", "2h", "1/3", "2/3", 0.1203]], "relaxed_in": "r²SCAN+rVV10", "starting_structure": "a calculated one from the Alexandria database"}, "ground_state": {"method": "r²SCAN+rVV10", "program": "our DFT code", "energy_above_hull_meV_per_atom": 13, "magnetic_order": "none"}, "notes_on_the_results": {"notes": ["Aligned by the mean electrostatic potential, HSE06's valence-band top lies 0.21 eV below r²SCAN+rVV10's, and its conduction-band bottom 0.10 eV above r²SCAN+rVV10's, whose gap is 0.87 eV with the supercell's settings. These values leave out spin–orbit coupling, which narrows the ground state's gap by 0.11 eV. Unless it is said below, a deep level stays put while those edges move, so its depth changes by that edge's shift.", "The level (+1/0) is shallow: no deeper state of its electron was found by a search that began in PBEsol, and a hydrogen-like model with a calculated band mass of 0.44 free-electron masses binds it by roughly 0.053 eV. No negative state was found to be stable in the gap (though the crossing (+1/−1) lies only 0.35 eV inside the conduction band).", "At a charge of +1, it has 3 W at 1.87 to 1.90 Å.", "At a charge of −1 it or the atoms near it can rearrange, but the best such structure that was found misses being stable by 0.74 eV where it comes nearest: it has 3 S at 2.38 to 2.42 Å and 3 Se at 2.45 Å.", "The remaining notes are on the crystal's structure and ground state.", "The crystal's relaxation began in space group P3m1 with 6 atoms in the primitive cell, and ended within 0.03 Å of the higher symmetry of space group P-6m2.", "At its size, the gap in r²SCAN+rVV10 is typically 20 to 40% too narrow, by our tests, and can be under half the real one."]}, "run_times": {"this_property": ["Our DFT code, r²SCAN single point, 2 runs (6 atoms): 5 s (98 k-points) and 6 s (432 k-points) on 4 vCPUs (AMD EPYC).", "Our DFT code, r²SCAN single point with band energies, 3 runs (6 atoms): from 6 s (243 k-points, bands at 4 k-points) to 14 s (300 k-points, bands at 124 k-points) on 4 vCPUs (AMD EPYC), summing to 28 s.", "Our DFT code, HSE06 single point with band energies (6 atoms, 243 k-points, bands at 1 k-point): 45 s on 16 vCPUs (AMD EPYC).", "Our DFT code, HSE06 single point (6 atoms, 243 k-points): 25 s on 16 vCPUs (AMD EPYC).", "Our DFT code, r²SCAN DFPT Γ-point phonons, permittivity and Born charges with their ground state (6 atoms, 300 k-points, further k-points of its own for the field's response): 20 s on 16 vCPUs (AMD EPYC).", "pydefect, finite-size charge corrections, 18 runs: 2 to 6 s each on 4 vCPUs, summing to 44 s.", "Its runs, timed or not, include those on the perfect crystal, and any on an element, but not those behind its hull of competing phases."]}}